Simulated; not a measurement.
{"formula": "BaPdSn6", "space_group": "P4/mmm", "property": "relaxed structure and formation energy", "method": {"name": "r²SCAN", "program": "dft", "known_error": "On alloys and other crystals with few anions or none in our tests, it missed measured formation enthalpies by 0.05 eV per atom and volumes by 1.5% on average. Its competing phases and elements may have used any of our builds. Put on one zero, their energies agreed within 0.13 meV per atom in nine of ten, but about one magnetic run in fifty ended in another state."}, "notes": ["A learned potential took the relaxation's first steps, and DFT finished it. No distortion of lower symmetry was looked for, except any that an order of spins or orbitals brings, so the crystal may be unstable against one.", "The values with spin–orbit coupling rest on a further run, with no atom moved. All the others leave it out.", "The hull is built from a list of measured and predicted phases of these elements, in the same method. Most of those were relaxed by a learned potential and then loosely by DFT, which in a few left the potential's cell as it was.", "In our tests the cohesive energies of 22 transition metals missed by 0.4 eV per atom on average, and a compound carries its elements' errors in proportion.", "The states at the Fermi level are averaged over about 0.1 eV.", "A label such as Sn1 counts that element's sites, in the structure's order.", "The formation energy is relative to bcc Ba, fcc Pd (ferromagnetic in r²SCAN, unlike the real metal; the moments lower that metal by about 10 meV per Pd atom) and grey Sn.", "Our list of phases has no other structure of this formula, so none was compared.", "r²SCAN puts grey tin, the reference for Sn, about 0.1 eV per atom too far below white tin, the metal (against the real difference in Mehl et al., arXiv:2010.07168). So a metal's formation energy can be about 0.1 eV too high for each Sn atom, as our fit to measured intermetallics also finds, with a wide scatter. That changes its energy above the hull only where elemental Sn is a competing phase."], "structure": {"cell": {"a": 4.811, "c": 10.072}, "sites": [["Ba", "1a", 0, 0, 0], ["Pd", "1b", 0, 0, 0.5], ["Sn", "2h", 0.5, 0.5, 0.1551], ["Sn", "4i", 0, 0.5, 0.3439]], "relaxed_in": "r²SCAN", "before_relaxation": {"source": "a calculated one from the Alexandria database", "space_group": "P4/mmm", "cell": {"a": 4.773, "c": 10.453}, "sites": [["Ba", "1a", 0, 0, 0], ["Pd", "1b", 0, 0, 0.5], ["Sn", "2h", 0.5, 0.5, 0.1549], ["Sn", "4i", 0, 0.5, 0.3441]]}}, "values": {"formation_energy_eV_per_atom": -0.286, "energy_above_hull_meV_per_atom": 135, "cohesive_energy_eV_per_atom": 3.5, "band_gap_eV": 0.0, "states_at_fermi_level_per_eV_per_atom": 0.54, "unenhanced_sommerfeld_coefficient_mJ_per_K2_per_mol_of_atoms": 1.27, "density_g_per_cm3": 6.81, "volume_Å3_per_atom": 29.14, "magnetic_order": "none", "formation_energy_with_spin_orbit_eV_per_atom": -0.283, "band_gap_with_spin_orbit_eV": 0.0, "states_at_fermi_level_with_spin_orbit_per_eV_per_atom": 0.54, "dimensions_of_bonding": 3, "is_polar": false, "nearest_neighbours_Å": {"Pd–Sn": 2.87, "Sn–Sn": 3.07, "Ba–Sn": 3.74}, "neighbours": {"Ba": "16 Sn (8 at 3.74 and 8 at 4.22 Å)", "Pd": "8 Sn at 2.87 Å [cube]", "Sn1": "5 Sn (4 at 3.07 and 1 at 3.12 Å) and 4 Ba at 3.74 Å", "Sn2": "2 Pd at 2.87 Å, 7 Sn (2 at 3.07, 1 at 3.14 and 4 at 3.40 Å) and 2 Ba at 4.22 Å"}, "lowest_mixture_of_other_formulas": [{"formula": "BaPdSn3", "space_group": "I4mm", "share_of_atoms": 0.625, "formation_energy_eV_per_atom": -0.674, "structure_is_from": "the Materials Project"}, {"formula": "Sn", "share_of_atoms": 0.375}], "energy_above_that_mixture_meV_per_atom": 135}, "notes_on_the_results": {"notes": ["No lower state came from starting with parallel or opposed spins."]}, "run_times": {"relaxation_and_ground_state": ["The learned potential PET-MAD, first guess at the structure, which DFT may not use (8 atoms): 10 s on 4 vCPUs (AMD EPYC).", "r²SCAN single point, 9 runs: from 11 s (8 atoms, 144 k-points, light settings) to 53 s (16 atoms, 72 k-points, spin-polarised, light settings) on 4 vCPUs (Intel Xeon), summing to 4.5 min.", "r²SCAN single point (16 atoms, 72 k-points, spin-polarised, light settings): 31 s on 16 vCPUs (Intel Xeon).", "r²SCAN relaxation (8 atoms, 192 k-points, 6 steps): 34 s on 4 vCPUs (Intel Xeon).", "r²SCAN relaxation (8 atoms, 384 k-points, 6 steps): 16 s on 16 vCPUs (Intel Xeon).", "r²SCAN single point with band energies (8 atoms, 192 k-points, bands at 121 k-points): 5 s on 16 vCPUs (AMD EPYC).", "r²SCAN single point with density of states (8 atoms, 72 k-points, 576-point k-mesh for the density of states): 23 s on 4 vCPUs (Intel Xeon).", "r²SCAN+SOC single point with density of states (8 atoms, 72 k-points, 576-point k-mesh for the density of states): 14 s on 16 vCPUs (AMD EPYC).", "Together these used 40 vCPU-minutes."]}}